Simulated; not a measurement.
{"formula": "BaCoNiAs2", "space_group": "I-4m2", "property": "orbital make-up of the electronic states", "method": {"name": "r²SCAN, with Löwdin's projections of the states", "program": "our DFT code", "known_error": "In our tests on 61 crystals, our DFT code and VASP agreed within 0.05 eV on a centre and 1 point on a share nine times in ten, but another choice of orbitals often changes a share by 10 to 60% of itself, and typically moves a centre by 0.1 eV, or by 0.3 for an early metal's d and 0.7 for a metal's p."}, "notes": ["Our DFT code projects the states on free atoms' orbitals, made orthogonal by Löwdin's method, and our own script averages over energy, so counts and shares are approximate.", "A shell's centre is the mean energy of the middle 80% of its filled states, over all its element's atoms, and its marks are the means around their 10% and 90% points. Its count includes its share of the bonds, so a formally empty shell has one too.", "Energies are from the Fermi level, and states are counted down to −12 eV, or −17 for Ba 5p, As 4s and As 4p. A shell may have gaps between its marks, so its centre is a mean and needn't be a level. Weight in a distant band can pull a mark far out, and the centre too.", "Densities of states are of both spins, and are converged to about 5%, except beside narrow peaks and in dips. Those at the Fermi level are averaged over about 0.1 eV, so beside a steep edge they take in its tail.", "The rest of the states lies in shells that aren't named, such as most elements' outer s, or in no orbital, as between the atoms. Most metals' empty p shells aren't projected on, so their neighbours' counts and shares take in part of that weight.", "The empty d shell of Ba is projected on for the shares, and not for the counts.", "The d shell of Ba is wide enough to take in part of the neighbours' states, so its weight at the Fermi level can be too high.", "These states are calculated without spin–orbit coupling, which would split Ba 5p.", "The remaining notes are on the crystal's structure and ground state.", "r²SCAN can give a metal moments that are too large, or that the real one lacks, and can choose the wrong order."], "structure": {"cell": {"a": 3.979, "c": 12.597}, "sites": [["Ba", "2a", 0, 0, 0], ["Co", "2c", 0, 0.5, 0.25], ["Ni", "2d", 0, 0.5, 0.75], ["As", "4e", 0, 0, 0.3488]], "relaxed_in": "r²SCAN", "starting_structure": "a calculated one from the Open Quantum Materials Database"}, "values": {"filled_shells": {"Ba 5p": {"electrons_per_atom": 6.0, "centre_eV": -13.96, "lower_mark_eV": -14.4, "upper_mark_eV": -12.9}, "Co 3d": {"electrons_per_atom": 7.8, "centre_eV": -2.56, "lower_mark_eV": -4.4, "upper_mark_eV": -0.9}, "Ni 3d": {"electrons_per_atom": 8.9, "centre_eV": -2.2, "lower_mark_eV": -3.9, "upper_mark_eV": -1.0}, "As 4s": {"electrons_per_atom": 1.7, "centre_eV": -11.59, "lower_mark_eV": -12.9, "upper_mark_eV": -8.1}, "As 4p": {"electrons_per_atom": 4.2, "centre_eV": -3.74, "lower_mark_eV": -5.5, "upper_mark_eV": -1.0}}, "states_at_the_fermi_level_per_eV_per_atom": 0.64, "mean_states_per_eV_per_atom_in_ranges_from_the_fermi_level": {"−1.5 to 0 eV": 0.8, "−0.3 to 0 eV": 0.56, "0 to 0.3 eV": 0.67, "0 to 1.5 eV": 0.62}, "shares_at_the_fermi_level_percent": {"Co 3d": 31, "As 4p": 26, "Ni 3d": 21, "Ba 5d": 13, "As 4s": 2, "the rest": 7}, "states_at_the_fermi_level_per_eV_per_atom_of_its_element": {"Ba 5d": 0.43, "Co 3d": 0.99, "Ni 3d": 0.68, "As 4s": 0.027, "As 4p": 0.42}}, "ground_state": {"method": "r²SCAN", "program": "our DFT code", "energy_above_hull_meV_per_atom": 0, "magnetic_order": "antiferromagnetic"}, "notes_on_the_results": {"notes": ["Within 1.5 eV of the Fermi level the density of states, per eV and atom and averaged over about 0.1 eV, is highest (1.83) at −1.40 eV. It stays above half of that from −2.18 to −1.18 eV, which reaches beyond those 1.5 eV. Within 1.5 eV of the Fermi level it is lowest (0.34) at the upper end of that range."]}, "run_times": {"this_property": ["Our DFT code, r²SCAN single point with density of states, 2 runs (10 atoms, 7×7×7 k-mesh, 2,028-point k-mesh for the density of states, spin-polarised): 2.5 to 2.7 min each on 16 vCPUs (AMD EPYC).", "Of these, the runs added for the analysis of the shells (methods run: r²SCAN) used 41 vCPU-minutes.", "Of these, the runs added for the analysis of the Fermi level (methods run: r²SCAN) used 44 vCPU-minutes.", "A calculation may also rest on runs that weren't added for it."]}}